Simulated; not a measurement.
{"formula": "HfZr3Sn2", "space_group": "P-4m2", "property": "orbital make-up of the electronic states", "method": {"name": "r²SCAN, with Löwdin's projections of the states", "program": "our DFT code", "known_error": "In our tests on 61 crystals, our DFT code and VASP agreed within 0.05 eV on a centre and 1 point on a share nine times in ten, but another choice of orbitals often changes a share by 10 to 60% of itself, and typically moves a centre by 0.1 eV, or by 0.3 for an early metal's d and 0.7 for a metal's p."}, "notes": ["Our DFT code projects the states on free atoms' orbitals, made orthogonal by Löwdin's method, and our own script averages over energy, so counts and shares are approximate.", "A shell's centre is the mean energy of the middle 80% of its filled states, over all its element's atoms, and its marks are the means around their 10% and 90% points. Its count includes its share of the bonds, so a formally empty shell has one too.", "Energies are from the Fermi level, and states are counted down to −17 eV. A shell may have gaps between its marks, so its centre is a mean and needn't be a level. Weight in a distant band can pull a mark far out, and the centre too.", "Densities of states are of both spins, and are converged to about 5%, except beside narrow peaks and in dips. Those at the Fermi level are averaged over about 0.1 eV, so beside a steep edge they take in its tail.", "The rest of the states lies in shells that aren't named, such as most elements' outer s, or in no orbital, as between the atoms. Most metals' empty p shells aren't projected on, so their neighbours' counts and shares take in part of that weight.", "These states are calculated without spin–orbit coupling, which would split Hf 5d and Sn 5p."], "caution": "The crystal's structure or ground state is in some doubt; see the notes after the results.", "structure": {"cell": {"a": 4.143, "c": 7.998}, "sites": [["Hf", "1a", 0, 0, 0], ["Zr", "1b", 0.5, 0.5, 0], ["Zr", "2g", 0, 0.5, 0.3531], ["Sn", "2g", 0, 0.5, 0.7233]], "relaxed_in": "r²SCAN", "starting_structure": "a calculated one from the Alexandria database"}, "values": {"filled_shells": {"Hf 5d": {"electrons_per_atom": 3.1, "centre_eV": -1.58, "lower_mark_eV": -4.6, "upper_mark_eV": -0.3}, "Zr 4d": {"electrons_per_atom": 3.1, "centre_eV": -1.59, "lower_mark_eV": -4.6, "upper_mark_eV": -0.3}, "Sn 5s": {"electrons_per_atom": 1.3, "centre_eV": -7.94, "lower_mark_eV": -8.7, "upper_mark_eV": -5.9}, "Sn 5p": {"electrons_per_atom": 3.1, "centre_eV": -2.65, "lower_mark_eV": -4.3, "upper_mark_eV": -1.2}}, "states_at_the_fermi_level_per_eV_per_atom": 0.66, "mean_states_per_eV_per_atom_in_ranges_from_the_fermi_level": {"−1.5 to 0 eV": 0.92, "−0.3 to 0 eV": 0.77, "0 to 0.3 eV": 0.62, "0 to 1.5 eV": 0.68}, "shares_at_the_fermi_level_percent": {"Zr 4d": 64, "Hf 5d": 24, "Sn 5p": 6, "the rest": 5}, "states_at_the_fermi_level_per_eV_per_atom_of_its_element": {"Hf 5d": 0.94, "Zr 4d": 0.85, "Sn 5s": 0.007, "Sn 5p": 0.13}}, "ground_state": {"method": "r²SCAN", "program": "our DFT code", "energy_above_hull_meV_per_atom": 61, "magnetic_order": "antiferromagnetic", "kind_of_order_is_decided_in_this_method": false}, "notes_on_the_results": {"notes": ["Within 1.5 eV of the Fermi level the density of states, per eV and atom and averaged over about 0.1 eV, is highest (1.76) at −1.15 eV. It stays above half of that from −1.33 to −0.98 eV. Within 1.5 eV of the Fermi level it is lowest (0.32) at −1.45 eV.", "The remaining notes are on the crystal's structure and ground state.", "The magnetic order is undecided, since the lowest states are too close to rank with confidence. Only some starts reach its moments, and DFT often gives such a metal moments that the real one lacks, so this one's may not be real."]}, "run_times": {"this_property": ["Our DFT code, r²SCAN single point with density of states (12 atoms, 225 k-points, 1,152-point k-mesh for the density of states, spin-polarised): 2.1 min on 16 vCPUs (AMD EPYC)."]}}